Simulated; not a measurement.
{"formula": "Hf3ZrAl2", "space_group": "Fmm2", "property": "optical response and colour of a metal", "method": {"name": "r²SCAN", "program": "dft", "known_error": "In our tests on 21 metals, its reflectance near 633 nm missed the measured one by 4 percentage points in the median, but by 19 to 28 in copper, TiN and AuAl₂, and in an earlier test by 38 in VN."}, "notes": ["The spectrum is that of independent particles, without local fields or spin–orbit coupling. The free electrons' damping isn't calculated, but taken as 0.1 eV. The transitions between bands are smeared by 0.1 eV, and their lifetimes, which would smooth peaks and dips, are left out.", "A reflectance is a flat surface's at normal incidence, and the colour is that of its mirror reflection in daylight. They and ε are means over polarisations. The film is free-standing and has that mean ε, and the sunlight is AM1.5G. The sphere is far smaller than the wavelength, and a value for a range is a mean over photon energy. The dip is the lowest clear local minimum from 390 to 750 nm, and its place is only rough.", "The lowest plasmon is taken as the first energy at which ε₁ rises through zero with an ε₂ under 2, or under 5 if that zero is sharp. The strongest peak of energy loss can lie far higher. Over 8 eV ε₁ often grazes zero, so the plasmon can be many eV wide, and another zero could have counted. Its energy hasn't been tested against measurement."], "values": {"unscreened_plasma_energy_of_free_electrons_eV": 3.65, "least_unscreened_plasma_energy_over_polarisations_eV": 3.04, "polarisation_of_plasmon_and_onset": "along a", "lowest_plasmon_eV": 16.62, "interband_onset_eV": null, "reflectance_percent": {"450 nm": 51, "550 nm": 51, "633 nm": 46, "650 nm": 46}, "permittivity_at_633_nm": {"ε1": 4.6, "ε2": 16}, "dip_in_reflectance": {"wavelength_nm": 650, "reflectance_percent": 46}, "interband_ε2": {"0.5 eV": 52, "0.75 eV": 34, "1 eV": 30, "1.25 eV": 21, "1.5 eV": 18, "2 eV": 16, "3 eV": 12, "5 eV": 7.7}, "colour_CIELAB": {"L*": 76, "a*": -4, "b*": -1, "C*": 4}, "sunlight_absorbed_by_an_opaque_piece_percent": 45, "daylight_through_a_10_nm_film_percent": 24, "width_of_hyperbolic_range_eV": 0.0, "absorption_of_a_small_sphere_in_water_um2_per_um3": {"400 to 700 nm": 16, "700 to 1350 nm": 6.8}, "mean_interband_ε2_from_800_to_2500_nm": 29}, "structure": {"cell": {"a": 5.278, "b": 9.65, "c": 9.628}, "sites": [["Hf", "4a", 0, 0, 0], ["Hf", "8c", 0, 0.1526, 0.3509], ["Zr", "4a", 0, 0, 0.6989], ["Al", "8b", 0.25, 0.25, 0.1004]], "relaxed_in": "r²SCAN", "starting_structure": "a calculated one from the Open Quantum Materials Database"}, "ground_state": {"method": "r²SCAN", "program": "dft", "energy_above_hull_meV_per_atom": 53, "magnetic_order": "none"}, "notes_on_the_results": {"notes": ["The free electrons' plasma energy is 3.65 eV (4.5 along a, 3.2 along b and 3.0 along c). The plasmon is given for light polarised along a, where the crystal conducts best. That polarisation's ε₁ first rises through zero at 1.91 eV, but with an ε₂ of 13 that is too damped to count as a plasmon. The lowest zero that is sharp, or has little loss, is the plasmon at 16.62 eV.", "Up to 8 eV, the mean ε₂ of the transitions between bands has local peaks of 19 at 2.3 eV and 9.3 at 6.1 eV. For light polarised along a, the ε₂ of the transitions between bands is already over 1 at 0.3 eV, the lowest energy that is looked at, so no onset is given. A clear window, in which it stays under 1 just above the plasmon, is looked for only where the plasmon lies under 5 eV.", "The absorption of a small sphere of it in water has no strong, clear peak between 0.5 and 5 eV, but rises to 50 μm² per μm³ by 5 eV. The sphere's plasmon needs ε₁ near −3.5 and a small ε₂.", "From 1.30 eV to 1.91 eV, ε₁ is negative for one polarisation and positive for another, and that is the widest of several such stretches. But to count as hyperbolic it has to be larger in size than ε₂ in both, and no such range is 0.05 eV wide. Within that stretch it comes nearest at 1.74 eV, where ε is −3.7 + 14i along a, 4.0 + 15i along b and 2.7 + 17i along c."]}, "run_times": {"this_property": ["r²SCAN single point with independent-particle optics (6 atoms, 8×8×8 k-mesh, 105 bands, k·p interpolation between the k-points): 63 s on 4 vCPUs (AMD EPYC)."]}}